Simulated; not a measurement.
{"formula": "C8H3ClO3", "space_group": "P-1", "property": "relaxed structure and formation energy", "method": {"name": "r²SCAN+rVV10", "program": "dft", "known_error": "On molecular and organic crystals with hydrogen in our tests, none with a Hubbard U, it put 14 formation energies 0.1 eV per atom below their measured enthalpies, and made volumes 5% too small, on average. Its competing phases and elements may have used any of our builds. Put on one zero, their energies agreed within 0.13 meV per atom in nine of ten, but about one magnetic run in fifty ended in another state."}, "notes": ["The hull is built from a list of measured and predicted phases of these elements, in the same method. Most of those were relaxed by a learned potential and then loosely by DFT, which in a few left the potential's cell as it was.", "The formation energy leaves out zero-point energy, which matters with so much hydrogen.", "The cohesive energy is relative to free atoms, and not to free molecules.", "An organic compound can lie far above the hull and still keep, since its bonds change only over high barriers.", "The groups are judged by their atoms' distances, and leave out bonds to metals.", "A label such as C1 counts that element's sites, in the structure's order.", "The formation energy is relative to graphite, H₂ molecules, O₂ molecules and Cl₂ molecules.", "Our list of phases has no other structure of this formula, so none was compared.", "In a crystal of molecules, the gap in r²SCAN+rVV10 was typically 35 to 45% narrower than by G₀W₀ in our tests."], "structure": {"cell": {"a": 6.845, "b": 7.646, "c": 13.924, "alpha": 76.68, "beta": 87.8, "gamma": 84.62}, "sites": [["C", "2i", 0.0058, 0.3754, 0.1582], ["C", "2i", 0.0327, 0.4651, 0.2388], ["C", "2i", 0.0499, 0.1984, 0.0072], ["C", "2i", 0.1088, 0.0339, 0.6754], ["C", "2i", 0.1288, 0.7091, 0.9751], ["C", "2i", 0.1553, 0.6159, 0.9], ["C", "2i", 0.1819, 0.2777, 0.1441], ["C", "2i", 0.2087, 0.1882, 0.0682], ["C", "2i", 0.2683, 0.1203, 0.6149], ["C", "2i", 0.3001, 0.159, 0.5137], ["C", "2i", 0.3185, 0.2978, 0.2185], ["C", "2i", 0.3221, 0.1049, 0.7794], ["C", "2i", 0.4001, 0.161, 0.6783], ["C", "2i", 0.3961, 0.725, 0.4568], ["C", "2i", 0.4288, 0.7612, 0.3549], ["C", "2i", 0.4711, 0.2382, 0.4782], ["H", "2i", 0.0646, 0.1352, 0.9451], ["H", "2i", 0.1975, 0.1276, 0.464], ["H", "2i", 0.2931, 0.5416, 0.8883], ["H", "2i", 0.3465, 0.1145, 0.0557], ["H", "2i", 0.3249, 0.7307, 0.3057], ["H", "2i", 0.5046, 0.2704, 0.3998], ["O", "2i", 0.0329, 0.0297, 0.3455], ["O", "2i", 0.0721, 0.4283, 0.7283], ["O", "2i", 0.1466, 0.0299, 0.7739], ["O", "2i", 0.2219, 0.4102, 0.2745], ["O", "2i", 0.3832, 0.1149, 0.8572], ["O", "2i", 0.4854, 0.2388, 0.2349], ["Cl", "2i", 0.1836, 0.6325, 0.5054], ["Cl", "2i", 0.3223, 0.7127, 0.0506]], "relaxed_in": "r²SCAN+rVV10", "before_relaxation": {"source": "a measured one from the Crystallography Open Database", "space_group": "P-1", "cell": {"a": 6.929, "b": 7.854, "c": 14.262, "alpha": 77.69, "beta": 88.09, "gamma": 85.48}, "sites": [["C", "2i", 0.0064, 0.3734, 0.1578], ["C", "2i", 0.0324, 0.4588, 0.2383], ["C", "2i", 0.0509, 0.2014, 0.0103], ["C", "2i", 0.109, 0.0381, 0.6771], ["C", "2i", 0.124, 0.7103, 0.9732], ["C", "2i", 0.1503, 0.6204, 0.8999], ["C", "2i", 0.1788, 0.2807, 0.1439], ["C", "2i", 0.2041, 0.1941, 0.0696], ["C", "2i", 0.266, 0.1212, 0.6167], ["C", "2i", 0.2942, 0.1547, 0.5188], ["C", "2i", 0.3127, 0.2995, 0.2181], ["C", "2i", 0.3234, 0.1132, 0.7756], ["C", "2i", 0.3968, 0.1648, 0.6764], ["C", "2i", 0.4069, 0.7275, 0.4561], ["C", "2i", 0.4358, 0.7581, 0.3579], ["C", "2i", 0.461, 0.2321, 0.4831], ["H", "2i", 0.0643, 0.1465, 0.9585], ["H", "2i", 0.2047, 0.1264, 0.4785], ["H", "2i", 0.267, 0.5591, 0.8902], ["H", "2i", 0.3209, 0.1329, 0.0601], ["H", "2i", 0.3476, 0.7286, 0.3174], ["H", "2i", 0.4848, 0.2573, 0.4173], ["O", "2i", 0.0314, 0.0253, 0.3422], ["O", "2i", 0.0714, 0.4428, 0.7276], ["O", "2i", 0.1488, 0.038, 0.7717], ["O", "2i", 0.2182, 0.4078, 0.273], ["O", "2i", 0.3845, 0.1259, 0.85], ["O", "2i", 0.4748, 0.2423, 0.235], ["Cl", "2i", 0.1978, 0.6351, 0.5051], ["Cl", "2i", 0.3139, 0.7137, 0.0483]]}}, "values": {"formation_energy_eV_per_atom": -0.351, "energy_above_hull_meV_per_atom": 249, "cohesive_energy_eV_per_atom": 5.59, "band_gap_eV": 2.85, "gap_is_direct": true, "least_direct_gap_eV": 2.85, "density_g_per_cm3": 1.72, "volume_Å3_per_atom": 11.77, "magnetic_order": "none", "covalent_groups_of_non_metals_per_formula_unit": {"C8H3ClO3": 1}, "dimensions_of_bonding": 0, "is_polar": false, "nearest_neighbours_Å": {"C–H": 1.08, "C–O": 1.19, "C–C": 1.38, "C–Cl": 1.72}, "neighbours": {"C1, C7, C9 and C13": "3 C at 1.38 to 1.47 Å", "C2, C4, C11 and C12": "2 O (1 at 1.19 to 1.20 and 1 at 1.39 to 1.40 Å) and 1 C at 1.46 to 1.47 Å", "C3, C6, C8, C10, C15 and C16": "1 H at 1.08 Å and 2 C at 1.38 to 1.40 Å (C–C–C 116 to 121°)", "C5 and C14": "2 C at 1.39 to 1.40 Å (123° apart) and 1 Cl at 1.72 to 1.73 Å", "H1, H2, H3, H4, H5 and H6": "1 C at 1.08 Å", "O1, O2, O5 and O6": "1 C at 1.19 to 1.20 Å", "O3 and O4": "2 C at 1.39 to 1.40 Å (110° apart)", "Cl1 and Cl2": "1 C at 1.72 to 1.73 Å"}, "lowest_mixture_of_other_formulas": [{"formula": "C", "share_of_atoms": 0.467}, {"formula": "(H3O)Cl", "space_group": "R3m", "share_of_atoms": 0.333, "formation_energy_eV_per_atom": -0.969, "structure_is_from": "the Materials Project"}, {"formula": "CO2", "space_group": "Pa-3", "share_of_atoms": 0.2, "formation_energy_eV_per_atom": -1.384, "structure_is_from": "the Materials Project"}], "energy_above_that_mixture_meV_per_atom": 249}, "measured": ["Measured at an unlisted temperature: a = 6.929 Å, b = 7.854 Å, c = 14.262 Å, α = 77.69°, β = 88.09° and γ = 85.48° (Acta Crystallographica E, 2004; COD 2203183). The relaxed volume is 6.6% smaller. In the measured cell, the relaxed fractional coordinates put every atom but H within 0.12 Å of its measured place, and every H within 0.29 Å. A measured place of H is often rough, above all where it was found with X-rays, which hardly see H and put it too near the atom that it is bonded to."], "notes_on_the_results": {"notes": ["DFT reaches this structure both by itself and after a learned potential has taken the relaxation's first steps. No distortion of lower symmetry was looked for, except any that an order of spins or orbitals brings, so the crystal may be unstable against one.", "Its volume ends 7% smaller than in the measured structure from which it began. The calculation leaves out thermal and zero-point expansion.", "The strongest bonds, judged by their lengths, form separate C₈H₃O₃Cl groups, and the shortest contact between those is H–O at 2.33 Å. Between atoms other than H it is C–O at 2.83 Å.", "No moments survive from a start with parallel spins.", "The band gap is direct, at the zone-boundary point k = (0, 0.5, 0). The valence bands are as high at the zone-boundary point k = (0, 0.5, 0.5), to within 0.01 eV. Here k is in the reciprocal axes of the conventional cell."]}, "run_times": {"relaxation_and_ground_state": ["The learned potential PET-MAD, first guess at the structure, which DFT may not use (60 atoms): 30 s on 4 vCPUs (Intel Xeon).", "r²SCAN+rVV10 single point, 2 runs (60 atoms, 18 k-points, spin-polarised): 24 to 28 s each on 16 vCPUs (Intel Xeon).", "r²SCAN+rVV10 relaxation, 4 runs (60 atoms): from 32 s (12 k-points, 7 steps) to 1.7 min (18 k-points, 14 steps) on 16 vCPUs (Intel Xeon), summing to 3.6 min.", "r²SCAN+rVV10 single point with band energies, 2 runs (60 atoms, 18 k-points): 34 s (bands at 46 k-points) and 55 s (bands at 96 k-points) on 16 vCPUs (Intel Xeon).", "Together these used 97 vCPU-minutes."]}}